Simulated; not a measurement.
{"property": "hyperfine couplings of a paramagnetic defect, as ESR and ENDOR would see them", "host": "monoclinic HfO₂", "formula": "HfO2", "defect": "Sc on a site of Hf next to W on a site of Hf", "symbol": "Sc_Hf–W_Hf", "charge": 2, "spin_S": "1/2", "method": "Every coupling is calculated by DFT, and not measured, in the plane-wave PAW program VASP 6.6.1 (a patched build), with the tensors as in Szász, Hornos, Marsman and Gali (Phys. Rev. B 88, 075202). Each is under its method's name: the screened hybrid HSE06; DD-PBE0, an unscreened hybrid with a share of 1/ε∞ = 0.22 of exact exchange (with ε∞ from r²SCAN in our DFT code); the meta-GGA r²SCAN; or the GGA PBEsol. With less exact exchange a trapped carrier tends to spread further. The cell has 144 sites, on r²SCAN's lattice from our DFT code, with the Γ point alone, a cutoff of 400 eV and the PAW files Hf_sv, O, Sc_sv and W_sv_GW. The starting structure and the spin came from an earlier search over sites, shapes and spins, in r²SCAN and HSE06 in our DFT code. HSE06 relaxed it at that spin, aiming at forces under 0.05 eV/Å. Each method was then made self-consistent at that one structure and spin, from HSE06's orbitals. The contact term includes VASP's perturbative term for the core's polarisation at O and Sc, which VASP finds with a GGA's potential in every method. It leaves out the frozen core's polarisation at Hf and W. No quadrupole coupling is given for Hf, as the field gradient there depends too much on the PAW file or on spin–orbit coupling. The calculation is scalar-relativistic, with no spin–orbit coupling, and so has no g shift and no orbital term. It has no vibrations either. Nuclear spins, moments and abundances are from EasySpin's table, after Stone (IAEA INDC(NDS)-0658 and 0650).", "lab_check": "For nuclei other than transition-metal guests' own, the method passed its check against 73 measured couplings of 45 centres: HSE06's median error in a coupling's size was 7%, with 65 within 30%. DD-PBE0's was 7%, r²SCAN's 10% and PBEsol's 19%. HSE06's median error in 16 measured quadrupole couplings' sizes was 8%, and 58 of 71 centres had the point group of their source's model. Signs weren't checked, and many of the measured values were read from abstracts or from others' tables. Another 8 measured centres have no finished calculation.", "known_error": "In tests in HSE06 on a few centres, the largest coupling of the atom with the most spin changed by up to 7% in a cell twice as large (5 centres, in SiC, AlN, Si₃N₄ and HfO₂), by up to 3% with a higher cutoff and finer grids (9 centres), and by under 1% when relaxed further (10). In the first two of those tests, weaker couplings changed by up to 11% and 6%. All of those were at the Γ point. For five more centres in smaller cells of InGaZnO₄, In₂O₃ and ZnO, three of them at a mean-value point, the higher cutoff and finer grids changed none by over 4%. In narrower gaps the spin reaches further, and the errors are larger: for Se⁺ in Si, in PBEsol, 512 sites on a mesh changed the nearest Si's coupling by about 20%, and a weaker one by over a factor of two. Each PAW file was tested on a few small radicals or free ions, against all-electron X2C in PySCF in the same functional, with the coupling's operator by our own code. Each isotope below has VASP's error in a for the worst test with s-like spin, and for the worst with pure p or d spin, whose a comes from polarisation alone, where there was such a test. Those errors are percentages of the all-electron HSE06 value, and a positive one lies on the side away from zero. With p or d spin, much of r²SCAN's and PBEsol's difference from HSE06 in a is this error in the core's treatment, so b and the atoms' spins compare the functionals more fairly. The field gradients weren't tested in that way. Quadrupole couplings of B, Zn, Ga, Ge and In may be somewhat off. Searching 61 defects again, with three times the random moves, found a lower state at 7 of their 183 stable charges (4%).", "definitions": "Couplings are for H = S·A·I, with the state's whole spin S, and include the sign of the isotope's magnetic moment. The isotropic part a is the contact term. The axial part b is half of the dipolar principal value of largest size, so an axial tensor has a + 2b along its axis and a − b across it. At g = 2, 28.0 MHz splits a line by 1 mT. Vzz is the electric field gradient's principal value of largest size, and η is |Vxx − Vyy|/|Vzz|. In the methods other than HSE06, b and Vzz are from the principal values whose axes lie nearest to HSE06's. An atom's spin is the net spin, in electrons, of all the space that is nearer to it than to any other atom, so a vacancy's is shared among its neighbours. The parts by angular momentum are those within its PAW sphere, which misses much of a diffuse orbital and can take in some of a neighbour's. Places are in Å from the defect's middle. They and the axes are in the Cartesian frame of the primitive cell below. A small v is a vacancy.", "notes": ["No a is given in r²SCAN for W. In the other methods it may be well off too, through the PAW file. "], "structure_in_HSE06": {"in_words": "One Sc lies on a 7-fold site of Hf, with 7 O at 2.09 to 2.30 Å. One W lies on a 7-fold site of Hf, with 7 O at 1.85 to 2.25 Å. Those two atoms are 3.31 Å apart.", "atoms_as_element_x_y_z_spin": ["Sc -1.25 0.17 -1.07 -0.01", "W 1.25 -0.17 1.07 0.00", "O -0.24 0.90 0.87 0.01", "O 0.18 -1.53 1.72 0.00", "O 1.90 1.18 2.35 0.00", "O 0.64 -0.71 -0.74 0.02", "O 2.76 -1.18 0.21 0.00", "O -1.85 -1.22 -2.52 0.00", "O -2.65 1.41 -0.07 0.00", "O -2.25 -1.29 0.12 0.00", "O 0.06 1.77 -1.79 0.84", "O 2.36 -1.17 2.68 0.00", "O 2.36 1.39 -0.12 0.00", "O -2.28 1.36 -2.74 0.00"]}, "spin_on_all_atoms_by_element": {"HSE06": {"Hf": -0.03, "O": 1.04, "Sc": -0.01, "W": 0.0}, "DD-PBE0": {"Hf": -0.03, "O": 1.04, "Sc": -0.01, "W": 0.0}, "r²SCAN": {"Hf": -0.04, "O": 1.05, "Sc": -0.01, "W": 0.0}, "PBEsol": {"Hf": -0.04, "O": 1.05, "Sc": -0.01, "W": 0.0}}, "isotopes": {"⁴⁵Sc": {"I": "7/2", "γ/2π_MHz/T": 10.359, "Q_barn": -0.22, "natural_abundance_percent": 100.0, "tests_on_radicals": {"with pure d spin": {"all_electron_a_in_HSE06_MHz": -230, "VASP's_error_percent": {"HSE06": 3, "r²SCAN": -24, "PBEsol": 4}}, "with s-like spin": {"all_electron_a_in_HSE06_MHz": 1569, "VASP's_error_percent": {"HSE06": -4, "r²SCAN": 1, "PBEsol": -4}}, "VASP's_error_in_b_in_HSE06_percent": 13}}, "¹⁸³W": {"I": "1/2", "γ/2π_MHz/T": 1.796, "natural_abundance_percent": 14.31, "tests_on_radicals": {"with pure d spin": {"all_electron_a_in_HSE06_MHz": -355, "VASP's_error_percent": {"HSE06": 28, "r²SCAN": 46, "PBEsol": 16}}}}, "¹⁷O": {"I": "5/2", "γ/2π_MHz/T": -5.774, "Q_barn": -0.0256, "natural_abundance_percent": 0.038, "tests_on_radicals": {"with s-like spin": {"all_electron_a_in_HSE06_MHz": -275, "VASP's_error_percent": {"HSE06": 3, "r²SCAN": 15, "PBEsol": 6}}, "with pure p spin": {"all_electron_a_in_HSE06_MHz": -58.8, "VASP's_error_percent": {"HSE06": 5, "r²SCAN": 69, "PBEsol": 19}}, "VASP's_error_in_b_in_HSE06_percent": 2}}, "¹⁷⁷Hf": {"I": "7/2", "γ/2π_MHz/T": 1.728, "Q_barn": 3.37, "natural_abundance_percent": 18.6, "tests_on_radicals": {"with pure d spin": "none", "with s-like spin": {"all_electron_a_in_HSE06_MHz": 511, "VASP's_error_percent": {"HSE06": 10, "r²SCAN": 10, "PBEsol": 12}}, "VASP's_error_in_b_in_HSE06_percent": -7}}}, "about_the_shells": "No symmetry was imposed on the runs. The approximate point group has those of the crystal's operations that keep the nearby atoms within 0.07 Å (0.2 Å in a flexible network, if its bonds match), and the main spins and their couplings within 15%, in HSE06 or on a mesh if one was run. Spins and tensors are averaged over it, since the supercell and its k-point often have less symmetry than the defect. Where they split like nuclei by more than that, the group found is too low. A shell is the nuclei of one element that lie about as far from the defect's middle and whose principal values match within about 5% of the largest, by symmetry or by chance. Its values are their mean, and its place, neighbours and axis are those of one of them. Only the defect's own atoms, those with the most spin and the most strongly coupled are given, and none that lies nearly as close to the defect's image in the next cell. The values are for one frozen structure, whose spin can be gathered on fewer atoms than ESR finds. A real centre that hops or tunnels between like distortions shows their average, and one on another of the host's sites may differ.", "approximate_point_group": "C1", "shells": [{"nucleus": "⁴⁵Sc", "count": 1, "role": "the defect's own", "place_Å": "-1.25 0.17 -1.07", "from_the_nearest_atom_with_the_most_spin_Å": 2.18, "neighbours": "7 O at 2.09 to 2.30 Å", "spin_on_each_atom": {"HSE06": -0.007, "DD-PBE0": -0.007, "r²SCAN": -0.009, "PBEsol": -0.006}, "spin_in_its_sphere_in_HSE06": {"s": -0.001, "p": -0.002, "d": -0.007}, "isotropic_a_MHz": {"HSE06": -11.2, "DD-PBE0": -10.8, "r²SCAN": -12.3, "PBEsol": -6.7}, "core's_part_of_a_in_HSE06_MHz": 1.08, "axial_b_MHz": {"HSE06": 0.43, "DD-PBE0": 0.44, "r²SCAN": 0.45, "PBEsol": 0.33}, "principal_values_in_HSE06_MHz": [-12.0, -11.3, -10.4], "axis_of_b_in_HSE06": "-0.36 -0.36 0.86", "quadrupole_coupling_eQVzz/h_MHz": {"HSE06": 9.58, "DD-PBE0": 9.59, "r²SCAN": 9.49, "PBEsol": 9.27}, "η_in_HSE06": 0.99}, {"nucleus": "¹⁸³W", "count": 1, "role": "the defect's own", "place_Å": "1.25 -0.17 1.07", "from_the_nearest_atom_with_the_most_spin_Å": 3.66, "neighbours": "7 O at 1.85 to 2.25 Å", "spin_on_each_atom": {"HSE06": -0.003, "DD-PBE0": -0.003, "r²SCAN": -0.004, "PBEsol": -0.004}, "spin_in_its_sphere_in_HSE06": {"s": -0.001, "d": -0.003}, "isotropic_a_MHz": {"HSE06": -0.95, "DD-PBE0": -1.01, "PBEsol": -2.27}, "axial_b_MHz": {"HSE06": 0.12, "DD-PBE0": 0.13, "r²SCAN": 0.15, "PBEsol": 0.17}, "principal_values_in_HSE06_MHz": [-1.17, -0.97, -0.71]}, {"nucleus": "¹⁷O", "count": 1, "role": "the one with the most spin in HSE06", "place_Å": "0.06 1.77 -1.79", "neighbours": "2 Hf at 2.14 to 2.25 Å and 1 Sc at 2.18 Å", "spin_on_each_atom": {"HSE06": 0.844, "DD-PBE0": 0.826, "r²SCAN": 0.713, "PBEsol": 0.499}, "spin_in_its_sphere_in_HSE06": {"s": 0.012, "p": 0.669}, "isotropic_a_MHz": {"HSE06": -44.8, "DD-PBE0": -42.3, "r²SCAN": -83.3, "PBEsol": -17.9}, "core's_part_of_a_in_HSE06_MHz": 105, "axial_b_MHz": {"HSE06": -124, "DD-PBE0": -122, "r²SCAN": -106, "PBEsol": -72.0}, "principal_values_in_HSE06_MHz": [-293, 79.6, 78.8], "axis_of_b_in_HSE06": "-0.52 0.72 0.46", "quadrupole_coupling_eQVzz/h_MHz": {"HSE06": -14.8, "DD-PBE0": -14.5, "r²SCAN": -12.3, "PBEsol": -7.71}, "η_in_HSE06": 0.09}, {"nucleus": "¹⁷O", "count": 1, "place_Å": "0.53 4.30 -0.80", "from_the_nearest_atom_with_the_most_spin_Å": 2.75, "neighbours": "3 Hf at 2.03 to 2.16 Å", "spin_on_each_atom": {"HSE06": 0.057, "DD-PBE0": 0.062, "r²SCAN": 0.081, "PBEsol": 0.087}, "spin_in_its_sphere_in_HSE06": {"s": 0.002, "p": 0.052}, "isotropic_a_MHz": {"HSE06": -9.26, "DD-PBE0": -8.92, "r²SCAN": -13.1, "PBEsol": -5.05}, "core's_part_of_a_in_HSE06_MHz": 8.43, "axial_b_MHz": {"HSE06": -10.0, "DD-PBE0": -10.8, "r²SCAN": -13.5, "PBEsol": -13.6}, "principal_values_in_HSE06_MHz": [-29.3, 0.99, 0.57], "axis_of_b_in_HSE06": "0.42 0.91 0.00", "quadrupole_coupling_eQVzz/h_MHz": {"HSE06": -1.29, "DD-PBE0": -1.34, "r²SCAN": -1.54, "PBEsol": -1.41}, "η_in_HSE06": 0.53}, {"nucleus": "¹⁷O", "count": 1, "place_Å": "0.43 0.96 -4.37", "from_the_nearest_atom_with_the_most_spin_Å": 2.74, "neighbours": "3 Hf at 2.04 to 2.18 Å", "spin_on_each_atom": {"HSE06": 0.05, "DD-PBE0": 0.054, "r²SCAN": 0.072, "PBEsol": 0.081}, "spin_in_its_sphere_in_HSE06": {"s": 0.002, "p": 0.046}, "isotropic_a_MHz": {"HSE06": -9.35, "DD-PBE0": -9.04, "r²SCAN": -12.7, "PBEsol": -5.88}, "core's_part_of_a_in_HSE06_MHz": 7.43, "axial_b_MHz": {"HSE06": -8.9, "DD-PBE0": -9.49, "r²SCAN": -12.1, "PBEsol": -12.6}, "principal_values_in_HSE06_MHz": [-27.1, -0.67, -0.23], "axis_of_b_in_HSE06": "-0.22 -0.10 0.97", "quadrupole_coupling_eQVzz/h_MHz": {"HSE06": -1.4, "DD-PBE0": -1.43, "r²SCAN": -1.55, "PBEsol": -1.37}, "η_in_HSE06": 0.97}, {"nucleus": "¹⁷⁷Hf", "count": 1, "place_Å": "1.84 2.93 -1.54", "from_the_nearest_atom_with_the_most_spin_Å": 2.14, "neighbours": "7 O at 2.03 to 2.20 Å", "spin_on_each_atom": {"HSE06": -0.014, "DD-PBE0": -0.014, "r²SCAN": -0.015, "PBEsol": -0.011}, "spin_in_its_sphere_in_HSE06": {"s": -0.001, "p": -0.001, "d": -0.014}, "isotropic_a_MHz": {"HSE06": -18.6, "DD-PBE0": -18.2, "r²SCAN": -18.0, "PBEsol": -13.1}, "axial_b_MHz": {"HSE06": -0.8, "DD-PBE0": -0.77, "r²SCAN": -0.7, "PBEsol": -0.42}, "principal_values_in_HSE06_MHz": [-20.2, -18.4, -17.2], "axis_of_b_in_HSE06": "0.82 0.56 -0.11"}, {"nucleus": "¹⁷O", "count": 1, "place_Å": "0.64 -0.71 -0.74", "from_the_nearest_atom_with_the_most_spin_Å": 2.75, "neighbours": "1 W at 1.98 Å, 1 Hf at 2.10 Å and 1 Sc at 2.10 Å", "spin_on_each_atom": {"HSE06": 0.024, "DD-PBE0": 0.026, "r²SCAN": 0.037, "PBEsol": 0.043}, "spin_in_its_sphere_in_HSE06": {"s": 0.001, "p": 0.022}, "isotropic_a_MHz": {"HSE06": -6.12, "DD-PBE0": -6.1, "r²SCAN": -8.65, "PBEsol": -5.39}, "core's_part_of_a_in_HSE06_MHz": 3.53, "axial_b_MHz": {"HSE06": -4.39, "DD-PBE0": -4.73, "r²SCAN": -6.43, "PBEsol": -6.84}, "principal_values_in_HSE06_MHz": [-14.9, -1.76, -1.69], "axis_of_b_in_HSE06": "0.01 0.84 -0.54", "quadrupole_coupling_eQVzz/h_MHz": {"HSE06": -3.1, "DD-PBE0": -3.03, "r²SCAN": -2.78, "PBEsol": -2.52}, "η_in_HSE06": 0.35}, {"nucleus": "¹⁷⁷Hf", "count": 1, "place_Å": "-0.77 2.48 -3.76", "from_the_nearest_atom_with_the_most_spin_Å": 2.25, "neighbours": "7 O at 2.04 to 2.25 Å", "spin_on_each_atom": {"HSE06": -0.011, "DD-PBE0": -0.011, "r²SCAN": -0.012, "PBEsol": -0.009}, "spin_in_its_sphere_in_HSE06": {"p": -0.001, "d": -0.011}, "isotropic_a_MHz": {"HSE06": -13.2, "DD-PBE0": -12.9, "r²SCAN": -13.1, "PBEsol": -10.6}, "axial_b_MHz": {"HSE06": -0.59, "DD-PBE0": -0.57, "r²SCAN": -0.5, "PBEsol": -0.27}, "principal_values_in_HSE06_MHz": [-14.4, -13.0, -12.2], "axis_of_b_in_HSE06": "0.34 -0.49 0.80"}], "agreement_between_methods": {"about": "Each is against HSE06. The overlap is 1 − Σ|s − s′|/Σ(|s| + |s′|) over all atoms, and is 1 where their spins are the same. The counts and the mean are over the shells above that have a principal value of 5 MHz or more in HSE06, and the mean is of the changes' sizes, in the principal value whose axis lies nearest to that of HSE06's largest. DD-PBE0 has nearly HSE06's share of exact exchange in this host, so their agreement is little test.", "DD-PBE0": {"overlap_of_the_atoms'_spins": 0.98, "shells_with_the_same_sign_of_a": "7 of 7", "same_strongest_shell": true, "mean_change_in_the_largest_principal_value_percent": 3}, "r²SCAN": {"overlap_of_the_atoms'_spins": 0.87, "shells_with_the_same_sign_of_a": "7 of 7", "same_strongest_shell": true, "mean_change_in_the_largest_principal_value_percent": 19}, "PBEsol": {"overlap_of_the_atoms'_spins": 0.66, "shells_with_the_same_sign_of_a": "7 of 7", "same_strongest_shell": true, "mean_change_in_the_largest_principal_value_percent": 27}}, "host_crystal": {"space_group": "P2_1/c", "primitive_cell_Å": ["5.1136 0.0000 -0.0068", "0.0000 5.1816 0.0000", "-0.8647 0.0000 5.2237"], "supercell_matrix": [[-1, 2, -1], [1, 2, 1], [2, -1, -1]], "nearest_image_Å": 12.4}, "run_times": ["a rough start in PBEsol or PBEsol+U, an HSE06 relaxation, and the couplings in HSE06 and then in the three other methods, in VASP (144 atoms): 7,997 s on 16 vCPUs (AMD EPYC)."]}